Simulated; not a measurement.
{"formula": "SrBiO2Br", "space_group": "Cmcm", "property": "point defect", "of": {"defect": "Bi vacancy"}, "method": {"name": "r²SCAN supercell at one k-point, searched from several starting structures in PBEsol, corrected for its size, and set against HSE06's band edges", "program": "VASP 6.6.1, with our DFT code for the band edges and the permittivity, and pydefect 0.10.1 for the correction", "known_error": "This sort of defect wasn't checked systematically, but donors' levels deeper than 0.1 eV were 0.4 eV from measured ones on average, and anion vacancies' 0.6 eV, and localised holes were up to 0.8 eV too deep; formation energies were 0.5 eV off for Schottky and Frenkel pairs, nearly all in halides, and a like calculation of neutral oxygen vacancies was 0.8 eV off."}, "notes": ["Charges from +3 to −3 were calculated, in a supercell of 60 atoms whose images lie 11.3 Å apart. There, at one mean-value k-point, away from Γ, VASP relaxed 47 defect structures with PBEsol, and then, with r²SCAN, the best at each charge that the defect held. A relaxation stops, often at its first step in the second functional, once it is predicted to gain under 4 meV more in the first or 8 meV in the second, and that gain is counted. One that runs out of steps may have up to 50 meV left. The size correction (after Kumagai and Oba) uses a static permittivity of 9.1 to 16.6 by axis.", "At a charge of −1 or above, the vacancy's holes can bond the anions around it in many ways. So further starting structures brought those anions together, or moved one towards the empty site. The most promising new structures, if any, were also relaxed in r²SCAN, and count where it finds them clearly lower. A still lower one isn't ruled out.", "The remaining notes are on the crystal's structure and ground state.", "With spin–orbit coupling a gap in r²SCAN is usually too narrow, so it needn't be nearer the real one than the gap without."], "caution": "Some of these results are doubtful; see the notes after them.", "structure": {"cell": {"a": 5.8, "b": 12.925, "c": 5.674}, "sites": [["Sr", "4c", 0, 0.1029, 0.25], ["Bi", "4c", 0, 0.4217, 0.25], ["O", "8e", 0.268, 0, 0], ["Br", "4c", 0, 0.7555, 0.25]], "relaxed_in": "r²SCAN", "starting_structure": "a measured one from the Crystallography Open Database"}, "values": {"host_band_gap_eV": 4.25, "stable_charges": null, "transition_levels": [{"charges": "+2/+1", "above_valence_band_eV": 0.39, "below_conduction_band_eV": 3.86}, {"charges": "+1/0", "above_valence_band_eV": 0.99, "below_conduction_band_eV": 3.27}, {"charges": "0/-1", "above_valence_band_eV": null, "below_conduction_band_eV": null}, {"charges": "-1/-2", "above_valence_band_eV": null, "below_conduction_band_eV": null}, {"charges": "-2/-3", "above_valence_band_eV": 2.37, "below_conduction_band_eV": 1.88, "kind": "hole localised at the defect"}], "formation_energy_with_fermi_level_at_valence_band_top_eV": {"+3": 3.65, "+2": 3.1, "+1": 3.5, "0": 4.48, "-1": null, "-2": 7.16, "-3": 9.53}, "formation_energy_with_fermi_level_in_mid_gap_eV": 2.9, "growth_for_these_energies": {"favours_the_defect": "most", "chemical_potentials_from_elements_at_0_K_eV": {"Bi": -2.17}, "in_equilibrium_with": ["O₂ gas at 1000 K and 1 bar", "solid Sr₃BiO₃Br₃ (structure by analogy)"]}, "opposite_growth": {"chemical_potentials_from_elements_at_0_K_eV": {"Bi": 0.0}, "in_equilibrium_with": ["elemental Bi"], "adds_to_formation_energy_eV": 2.17}, "unpaired_electrons": {"+2": 1, "+1": 0, "0": 1, "-1": 0, "-2": 1, "-3": 0}, "capture_of_a_carrier": {"charge_before": -2, "captures": "electron", "zero_phonon_line_eV": 1.88, "relaxation_energy_eV": 0.89, "mean_phonon_energy_meV": 39, "huang_rhys_factor": 22.8, "classical_barrier_to_nonradiative_capture_eV": 0.28, "emission_peak_if_radiative_eV": 0.99, "emission_width_at_300_K_eV": 0.55}}, "ground_state": {"method": "r²SCAN", "program": "our DFT code", "energy_above_hull_meV_per_atom": 0, "magnetic_order": "none"}, "notes_on_the_results": {"notes": ["Aligned by the mean electrostatic potential, HSE06's valence-band top lies 0.45 eV below r²SCAN's, and its conduction-band bottom 0.17 eV above r²SCAN's, whose gap is 3.63 eV with the supercell's settings. These values leave out spin–orbit coupling, which narrows the ground state's gap by 0.23 eV. Unless it is said below, a deep level stays put while those edges move, so its depth changes by that edge's shift.", "The charges' crossing (0/−3) lies 1.68 eV above the valence-band top. At the level (−2/−3) the hole is localised on a single O (one with 1 Bi and 2 Sr neighbours). Its energy is taken from the orbital that it empties, in the distorted cell with that orbital filled, since r²SCAN would spread it out, and moves with the valence-band top from r²SCAN to HSE06.", "At a charge of −3, its 4 nearest O (at first 2.20 Å away) move about 0.25 Å outwards. At a charge of 0, with one unpaired electron and 89% of the atoms' spin on two O, its 4 nearest O (at first 2.20 Å away) move by up to 0.1 Å outwards and 0.3 Å inwards, and two O have formed a bond of 1.38 Å. At a charge of +1, one O atom nearby moves 2.4 Å, into the empty site, and then has 2 O at 1.47 Å. At a charge of +2, with one unpaired electron and 88% of the atoms' spin on three O, one O atom nearby moves 2.4 Å, into the empty site, and then has 2 O at 1.38 Å. At a charge of −2 the defect has the localised hole. 76% of its orbital is on one O. The O's bond to Bi, of 2.08 Å, lengthens by 0.12 Å, and its 2 bonds to Sr, of 2.31 Å, lengthen by 0.16 Å.", "At a charge of −1 it or the atoms near it can rearrange, but the best such structure that was found misses being stable by 0.34 eV where it comes nearest: its 4 nearest O (at first 2.20 Å away) move by up to 0.3 Å outwards and 0.3 Å inwards, and two O have formed a bond of 1.53 Å.", "At a charge of −2 the defect can capture an electron from the conduction-band bottom, which frees 1.88 eV. The atoms then move, by 3.4 amu^½ Å in mass-weighted distance, and give 0.89 eV to phonons, so the emission peaks at 0.99 eV. Of that relaxation, 0.23 eV is the correction for the cell's size, mostly for the ions' polarisation beyond it. The motion and its forces are only those within the cell. By the forces that set off that motion, the phonons' mean energy is 39 meV, and so the Huang–Rhys factor is 23. That makes the band 0.44 eV wide at half its height in the cold, and 0.55 eV at 300 K. The two states' parabolas cross 0.28 eV up, which is the classical barrier to capture without light. Any error in HSE06's gap passes into these energies. Stiff modes rule the phonons' mean energy, so the Huang–Rhys factor is a lower bound. The electron is taken from its band's edge, though by this method it first traps itself in this crystal, by 0.17 eV, which would lower the zero-phonon line by as much. In our tests in GaN, this method's emission peaks were 0.15 to 0.9 eV too low.", "The closed shell at a charge of −1 came out unstable beside a stable open one, from whose structure it wasn't started. So a lower form or spin of it may have been missed, and its energy and levels aren't settled. With the Fermi level at the conduction-band bottom, Sr on Bi's site and a distant vacancy of Sr together cost 1.4 eV less, so there this vacancy may turn into such a pair. By this method a hole also traps itself in the perfect crystal, by perhaps 0.29 eV, so no more than the rest of its depth binds it to the defect.", "These numbers aren't settled, and are only for information. The charges that came out stable are +2, +1, 0, −2 and −3. With the Fermi level at the valence-band top, the formation energy came out at 6.17 eV at a charge of −1. Counted from the valence-band top, the runs put the level (0/−2) at 1.34 eV.", "Br₂ and O₂ are taken as no richer than at 1000 K and 1 bar, and all else is at 0 K. With the Fermi level less than 1.08 eV below the conduction-band bottom its energy is below zero, so it would form until it had pushed the Fermi level back.", "At a charge of +3, where it isn't stable, the last carriers may be the band's own, which only so small a cell holds near the defect. The size correction reaches 2.3 eV, so the energy at a charge of −3 is less sure. The level (+2/+1) lies inside r²SCAN's own valence band, and would leave the gap if it moved with that edge to HSE06's. By this method, the last hole at a charge of +2 is bound hardly more deeply, if at all, than one that traps itself in the perfect crystal, which gains perhaps 0.29 eV with its self-interaction avoided. So it may belong or pass to the host, and that charge may not be stable. Only the nearest neighbours are listed, so longer bonds may be left out. In such a compound of Bi, HSE06's gap may be too wide as well as too narrow, and the levels' depths err with it. The edges' error also passes into the formation energies of charged states, and of those with a shallow or localised carrier.", "The remaining notes are on the crystal's structure and ground state.", "Without spin–orbit coupling, a wide gap in r²SCAN of an oxide of Bi is typically within about 10% of the measured edge of absorption."]}, "run_times": {"this_property": ["Our DFT code, r²SCAN single point (10 atoms, 48 k-points): 7 s on 4 vCPUs (AMD EPYC).", "Our DFT code, HSE06 single point with band energies (10 atoms, 36 k-points, bands at 2 k-points): 43 s on 16 vCPUs (Intel Xeon).", "Our DFT code, r²SCAN single point with band energies (10 atoms, 90 k-points, bands at 4 k-points): 9 s on 4 vCPUs (Intel Xeon).", "Our DFT code, r²SCAN DFPT Γ-point phonons, permittivity and Born charges with their ground state (10 atoms, 48 k-points, further k-points of its own for the field's response): 22 s on 16 vCPUs (AMD EPYC).", "pydefect, finite-size charge corrections, 62 runs: 1 to 5 s each on 4 vCPUs (AMD EPYC), summing to 2.4 min.", "Its runs, timed or not, include those on the perfect crystal, and any on an element, but not those behind its hull of competing phases."]}}